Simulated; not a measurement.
{"formula": "BaCa2Zn2", "space_group": "Cmmm", "property": "relaxed structure and formation energy", "method": {"name": "r²SCAN", "program": "dft", "known_error": "On alloys and other crystals with few anions or none in our tests, it missed measured formation enthalpies by 0.05 eV per atom and volumes by 1.5% on average. Its competing phases and elements may have used any of our builds. Put on one zero, their energies agreed within 0.13 meV per atom in nine of ten, but about one magnetic run in fifty ended in another state."}, "notes": ["A learned potential took the relaxation's first steps, and DFT finished it. No distortion of lower symmetry was looked for, except any that an order of spins or orbitals brings, so the crystal may be unstable against one.", "The hull is built from a list of measured and predicted phases of these elements, in the same method. Most of those were relaxed by a learned potential and then loosely by DFT, which in a few left the potential's cell as it was.", "The states at the Fermi level are averaged over about 0.1 eV.", "The formation energy is relative to bcc Ba, fcc Ca and hcp Zn.", "Our list of phases has no other structure of this formula, so none was compared."], "values": {"formation_energy_eV_per_atom": -0.179, "energy_above_hull_meV_per_atom": 22, "cohesive_energy_eV_per_atom": 2.01, "band_gap_eV": 0.0, "states_at_fermi_level_per_eV_per_atom": 0.84, "unenhanced_sommerfeld_coefficient_mJ_per_K2_per_mol_of_atoms": 1.97, "density_g_per_cm3": 3.45, "volume_Å3_per_atom": 33.52, "magnetic_order": "none", "dimensions_of_bonding": 3, "is_polar": false, "nearest_neighbours_Å": {"Zn–Zn": 2.61, "Ca–Zn": 3.1, "Ba–Zn": 3.53}, "neighbours": {"Ba": "2 Zn at 3.53 Å (180° apart), 8 Ca at 4.16 Å and 4 Ba (2 at 4.45 and 2 at 4.49 Å)", "Ca": "6 Zn (2 at 3.10 and 4 at 3.27 Å), 2 Ca at 3.74 Å and 4 Ba at 4.16 Å", "Zn": "2 Zn at 2.61 Å (119° apart), 6 Ca (2 at 3.10 and 4 at 3.27 Å) and 1 Ba at 3.53 Å"}, "lowest_mixture_of_other_formulas": [{"formula": "CaZn", "space_group": "Pnma", "share_of_atoms": 0.8, "formation_energy_eV_per_atom": -0.252, "structure_is_by_analogy": true}, {"formula": "Ba", "share_of_atoms": 0.2}], "energy_above_that_mixture_meV_per_atom": 22}, "structure": {"cell": {"a": 4.487, "b": 16.799, "c": 4.446}, "sites": [["Ba", "2a", 0, 0, 0], ["Ca", "4j", 0, 0.339, 0.5], ["Zn", "4i", 0, 0.2103, 0]], "relaxed_in": "r²SCAN", "before_relaxation": {"source": "a calculated one from the Alexandria database", "space_group": "Cmmm", "cell": {"a": 4.473, "b": 17.028, "c": 4.44}, "sites": [["Ba", "2a", 0, 0, 0], ["Ca", "4j", 0, 0.3398, 0.5], ["Zn", "4i", 0, 0.2079, 0]]}}, "notes_on_the_results": {"notes": ["No lower state came from starting with parallel spins."]}, "run_times": {"relaxation_and_ground_state": ["The learned potential PET-MAD, first guess at the structure, which DFT may not use (5 atoms): 15 s on 4 vCPUs (AMD EPYC).", "r²SCAN single point, 5 runs (5 atoms): from 7 s (224 k-points, light settings) to 15 s (224 k-points, spin-polarised, light settings) on 4 vCPUs (AMD EPYC), summing to 64 s.", "r²SCAN relaxation (5 atoms, 224 k-points, 8 steps): 21 s on 4 vCPUs (AMD EPYC).", "r²SCAN single point with band energies (5 atoms, 280 k-points, bands at 238 k-points): 4 s on 16 vCPUs (AMD EPYC).", "Together these used 7.7 vCPU-minutes."]}}